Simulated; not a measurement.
{"formula": "KHPO3F", "space_group": "P2_1", "property": "Bader charges", "method": {"name": "r²SCAN, with Bader's analysis of the density", "program": "our DFT code", "known_error": "In our tests on over 100 crystals, our DFT code's and VASP's mean charges of an element differed by 0.01 e in the median, and by about 0.3 e at most, in perchlorates, where our DFT code's match a calculation with all the electrons."}, "notes": ["Sites are numbered by element in the order of the structure's list, and are given only where an element's atoms differ by 0.05 e or more.", "A Bader charge is not an oxidation state: in a salt it's usually smaller, and in an alloy it also counts how the atoms share the space.", "Our own script averages the atoms' charges, and gives any maximum of the density on a bond between two like atoms of a non-metal or metalloid to those atoms.", "The remaining notes are on the crystal's structure and ground state.", "The gap in r²SCAN is typically 20 to 30% too narrow, by our tests."], "structure": {"cell": {"a": 7.207, "b": 14.023, "c": 7.669, "beta": 90.55}, "sites": [["K", "2a", 0.0029, 0, 0.194], ["K", "2a", 0.3074, 0.4946, 0.2791], ["K", "2a", 0.3052, 0.7368, 0.5946], ["K", "2a", 0.3778, 0.2661, 0.9251], ["H", "2a", 0.0418, 0.3176, 0.6198], ["H", "2a", 0.0715, 0.0972, 0.5206], ["H", "2a", 0.1812, 0.8493, 0.9214], ["H", "2a", 0.3606, 0.9458, 0.4127], ["P", "2a", 0.1469, 0.7372, 0.1206], ["P", "2a", 0.1942, 0.9925, 0.7173], ["P", "2a", 0.1977, 0.2559, 0.4048], ["P", "2a", 0.4547, 0.5093, 0.7811], ["O", "2a", 0.0048, 0.2993, 0.8084], ["O", "2a", 0.0412, 0.0456, 0.6117], ["O", "2a", 0.0798, 0.3355, 0.4957], ["O", "2a", 0.0852, 0.1666, 0.3788], ["O", "2a", 0.1047, 0.9426, 0.8669], ["O", "2a", 0.2381, 0.7845, 0.9569], ["O", "2a", 0.2897, 0.6967, 0.2399], ["O", "2a", 0.3057, 0.2959, 0.2594], ["O", "2a", 0.3268, 0.9359, 0.6093], ["O", "2a", 0.3395, 0.546, 0.6331], ["O", "2a", 0.3608, 0.4631, 0.9311], ["O", "2a", 0.3784, 0.9454, 0.2818], ["F", "2a", 0.0419, 0.6495, 0.0326], ["F", "2a", 0.3144, 0.0768, 0.7965], ["F", "2a", 0.343, 0.2297, 0.5565], ["F", "2a", 0.4362, 0.0992, 0.1426]], "relaxed_in": "r²SCAN", "starting_structure": "a measured one from the Crystallography Open Database"}, "values": {"mean_charges_e": {"K": 0.9, "H": 0.67, "P": 3.87, "O": -1.53, "F": -0.85}, "charges_of_unlike_sites_e": {"O1": -1.55, "O2": -1.5, "O3": -1.49, "O4": -1.54, "O5": -1.54, "O6": -1.5, "O7": -1.56, "O8": -1.55, "O9": -1.55, "O10": -1.57, "O11": -1.57, "O12": -1.49}, "mean_basin_volumes_Å3": {"K": 20.0, "H": 1.2, "P": 3.0, "O": 18.7, "F": 16.1}}, "ground_state": {"method": "r²SCAN", "program": "our DFT code", "energy_above_hull_meV_per_atom": 0, "magnetic_order": "none"}, "run_times": {"this_property": ["Our DFT code, r²SCAN single point with Bader charges (56 atoms, 48 k-points): 57 s on 16 vCPUs (AMD EPYC)."]}}